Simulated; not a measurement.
{"formula": "Rb2U3O8(TeO3)2", "space_group": "P-1", "property": "orbital make-up of the electronic states", "method": {"name": "r²SCAN, with Löwdin's projections of the states", "program": "our DFT code", "known_error": "In our tests on 61 crystals, our DFT code and VASP agreed within 0.05 eV on a centre and 1 point on a share nine times in ten, but another choice of orbitals often changes a share by 10 to 60% of itself, and typically moves a centre by 0.1 eV, or by 0.3 for an early metal's d and 0.7 for a metal's p."}, "notes": ["Our DFT code projects the states on free atoms' orbitals, made orthogonal by Löwdin's method, and our own script averages over energy, so counts and shares are approximate.", "A shell's centre is the mean energy of the middle 80% of its filled states, over all its element's atoms, and its marks are the means around their 10% and 90% points. Its count includes its share of the bonds, so a formally empty shell has one too.", "What a shell has below the lowest energy that is counted, as in the 2s bands of N, O and F, is left out, so its count can be short.", "Energies are from the valence-band top, and states are counted down to −12 eV, or −17 for Rb 4p and Te 5s. A shell may have gaps between its marks, so its centre is a mean and needn't be a level. Weight in a distant band can pull a mark far out, and the centre too.", "In reality the 5f states of U are much changed by spin–orbit coupling and by correlation, which are left out, so their figures are only a rough guide.", "The shares of the highest filled and the lowest empty state are means over any states that are degenerate with them. Those within 0.3 eV can differ, since a flatter band nearby can outweigh that state.", "The rest of the states lies in shells that aren't named, such as most elements' outer s, or in no orbital, as between the atoms. Most metals' empty p shells aren't projected on, so their neighbours' counts and shares take in part of that weight.", "The d shell of U is wide enough to take in part of the neighbours' states, so its weight in the filled states can be too high.", "These states are calculated without spin–orbit coupling, which would split Rb 4p and Te 5p.", "The remaining notes are on the crystal's structure and ground state.", "Where empty 5f levels set the gap, that in r²SCAN can be far narrower than a hybrid functional's, and we haven't tested it against measurement.", "With spin–orbit coupling a gap in r²SCAN is usually too narrow, so it needn't be nearer the real one than the gap without."], "structure": {"cell": {"a": 7.016, "b": 7.211, "c": 8.219, "alpha": 106.64, "beta": 101.5, "gamma": 98.88}, "sites": [["Rb", "2i", 0.2971, 0.6139, 0.1681], ["U", "1a", 0, 0, 0], ["U", "2i", 0.3971, 0.8287, 0.765], ["Te", "2i", 0.1594, 0.3197, 0.4814], ["O", "2i", 0.0354, 0.7928, 0.7356], ["O", "2i", 0.0374, 0.2162, 0.9277], ["O", "2i", 0.1948, 0.5859, 0.4888], ["O", "2i", 0.3193, 0.9903, 0.0261], ["O", "2i", 0.3613, 0.2605, 0.3714], ["O", "2i", 0.3821, 0.0316, 0.6783], ["O", "2i", 0.395, 0.6108, 0.8372]], "relaxed_in": "r²SCAN", "starting_structure": "a measured one from the Crystallography Open Database"}, "values": {"filled_shells": {"Rb 4p": {"electrons_per_atom": 6.0, "centre_eV": -8.7, "lower_mark_eV": -8.8, "upper_mark_eV": -8.6}, "U 6d": {"electrons_per_atom": 1.7, "centre_eV": -3.35, "lower_mark_eV": -5.0, "upper_mark_eV": -2.2}, "U 5f": {"electrons_per_atom": 2.5, "centre_eV": -1.87, "lower_mark_eV": -3.1, "upper_mark_eV": -0.5}, "Te 5s": {"electrons_per_atom": 1.3, "centre_eV": -8.13, "lower_mark_eV": -9.7, "upper_mark_eV": -1.3}, "Te 5p": {"electrons_per_atom": 1.9, "centre_eV": -4.16, "lower_mark_eV": -5.4, "upper_mark_eV": -1.4}, "O 2p": {"electrons_per_atom": 4.6, "centre_eV": -2.38, "lower_mark_eV": -4.5, "upper_mark_eV": -0.8}}, "shares_within_0.3_eV_of_the_valence_band_top_percent": {"O 2p": 70, "U 5f": 20, "Te 5s": 1, "Te 5p": 1, "the rest": 9}, "shares_within_0.3_eV_of_the_conduction_band_bottom_percent": {"U 5f": 96, "O 2p": 2, "Te 5p": 1, "the rest": 1}, "shares_of_the_highest_filled_state_percent": {"O 2p": 65, "U 5f": 22, "Te 5s": 2, "Te 5p": 1, "the rest": 9}, "shares_of_the_lowest_empty_state_percent": {"U 5f": 99}}, "ground_state": {"method": "r²SCAN", "program": "our DFT code", "energy_above_hull_meV_per_atom": 0, "magnetic_order": "none"}, "notes_on_the_results": {"notes": ["The highest energy at which Rb 4p holds most of the states is −8.60 eV, and the next band begins 3.00 eV above that."]}, "run_times": {"this_property": ["Our DFT code, r²SCAN single point with density of states (21 atoms, 4×4×4 k-mesh, 648-point k-mesh for the density of states): 98 s on 16 vCPUs (AMD EPYC)."]}}